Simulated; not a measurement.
{"formula": "Li5AmO6", "space_group": "C2/m", "property": "relaxed structure and formation energy", "method": {"name": "r²SCAN", "program": "dft", "known_error": "On compounds of Pa to Cm in our tests, with or without rVV10, it missed over 50 measured formation enthalpies by 0.07 to 0.08 eV per atom and 147 volumes by 2.2% on average."}, "notes": ["DFT took every step of the relaxation. No distortion of lower symmetry was looked for, except any that an order of spins or orbitals brings, so the crystal may be unstable against one.", "The values with spin–orbit coupling rest on a further run, with no atom moved and the spins started along c. All the others leave it out. With Pa to Cm we haven't tested the coupling's effect on the formation energy against measurement, and it can differ much between functionals and between programs.", "The hull is built from a list of measured and predicted phases of these elements, in the same method. Most of those were relaxed by a learned potential and then loosely by DFT, which in a few left the potential's cell as it was.", "In our tests the cohesive energies of Th to Cm missed by up to 1 eV per atom.", "The density takes Am's mass number as 243.", "A label such as Li1 counts that element's sites, in the structure's order.", "The formation energy is relative to bcc Li, distorted double hcp Am (antiferromagnetic in r²SCAN, unlike the real metal) and O₂ molecules.", "Our list of phases has no other structure of this formula, so none was compared.", "Nearly all the compounds of Am from which the hull is built are copies of like elements' compounds, so a missing competing phase is likelier than usual.", "A partly filled 5f shell has several states in r²SCAN, and a calculation can end in one that is up to 0.1 eV per atom above the lowest, with another gap and another ranking of the magnetic orders. In our tests against measurement, r²SCAN bound trivalent americium too weakly, by about 0.8 eV for each Am atom, and tetravalent by 0.4. So it can make americium divalent where it really isn't.", "The moments on americium are the spins alone, without the orbital moment, which opposes the spin and is usually as large or larger. The real moments on americium, and their order, may be quite different, or they may vanish.", "Americium has no stable isotope, so this crystal is radioactive.", "r²SCAN can choose the wrong magnetic order, or give one to a crystal that really has none."], "caution": "Some of these results are doubtful; see the notes after them.", "structure": {"cell": {"a": 5.114, "b": 9.109, "c": 5.075, "beta": 108.06}, "sites": [["Li", "2a", 0, 0, 0], ["Li", "4g", 0, 0.3111, 0], ["Li", "4h", 0, 0.1731, 0.5], ["Am", "2d", 0, 0.5, 0.5], ["O", "4i", 0.2635, 0, 0.7282], ["O", "8j", 0.2391, 0.3421, 0.7442]], "relaxed_in": "r²SCAN", "before_relaxation": {"source": "a guess, made by putting other elements into another crystal's structure, with its cell estimated from like compounds, by learned potentials and a fit to DFT's volumes", "left_out_as_compressed": true, "compared_with": "the relaxed cell, which is over 3% larger"}}, "values": {"formation_energy_eV_per_atom": -2.101, "energy_above_hull_meV_per_atom": 9, "cohesive_energy_eV_per_atom": 4.37, "band_gap_eV": 0.29, "gap_is_direct": false, "least_direct_gap_eV": 0.38, "density_g_per_cm3": 5.52, "volume_Å3_per_atom": 9.36, "magnetic_order": "ferromagnetic", "kind_of_order_is_decided_in_this_method": false, "net_moment_μB_per_formula_unit": 2.0, "formation_energy_with_spin_orbit_eV_per_atom": -2.195, "band_gap_with_spin_orbit_eV": 1.09, "dimensions_of_bonding": 3, "is_polar": false, "nearest_neighbours_Å": {"Am–O": 1.92, "Li–O": 2.06}, "neighbours": {"Li1": "6 O (4 at 2.11 and 2 at 2.21 Å) [LiO₆ octahedron, angles 86 to 94°]", "Li2": "6 O (2 at 2.06, 2 at 2.08 and 2 at 2.30 Å) [LiO₆ octahedron, uneven bonds, angles 80 to 96°]", "Li3": "6 O (2 at 2.09, 2 at 2.11 and 2 at 2.16 Å) [LiO₆ octahedron, angles 82 to 94°]", "Am": "6 O (2 at 1.92 and 4 at 2.04 Å) [AmO₆ octahedron]", "O1": "1 Am at 1.92 Å and 5 Li (2 at 2.16, 1 at 2.21 and 2 at 2.30 Å)", "O2": "1 Am at 2.04 Å and 5 Li at 2.06 to 2.11 Å"}, "shortest_distances_of_other_pairs_Å": {"Li–Li": 2.79, "Li–Am": 2.98}, "lowest_mixture_of_other_formulas": [{"formula": "Li4AmO5", "space_group": "I4/m", "share_of_atoms": 0.833, "formation_energy_eV_per_atom": -2.227, "structure_is_by_analogy": true}, {"formula": "Li2O2", "space_group": "P6_3/mmc", "share_of_atoms": 0.167, "formation_energy_eV_per_atom": -1.528, "structure_is_from": "the Materials Project"}], "energy_above_that_mixture_meV_per_atom": 9}, "notes_on_the_results": {"notes": ["Another state ties with parallel spins, which are shown by convention.", "Through their 6 O, Li1 and Li2 each share edges with 10 Li and 2 Am, and corners with 4 Li (Li–O–Li 168 to 176°) and 2 Am. Through its 6 O, Li3 shares edges with 9 Li and 3 Am, and corners with 6 Li (Li–O–Li 168 to 176°). Through its 6 O, Am shares edges with 12 Li, and corners with 6 Li.", "The relaxed crystal is itself among the listed phases, one built by analogy with a form of Li₅PuO₆.", "The magnetic order is undecided, since the lowest states are too close to rank with confidence.", "The gap depends on the order: in r²SCAN and on the same k-points, another state, with opposed spins and no net moment, has a gap that is 0.20 eV wider.", "The band gap is indirect, from the zone-boundary point k = (0, 1, 0.5) to Γ. Both edges of the gap belong to the majority spin. The least direct gap within one spin lies at Γ. r²SCAN puts the filled 5f levels of americium too high and the empty ones too low, so the real gap may be much wider than r²SCAN's, as it was by 1.5 to 2 eV in our tests of three dioxides. Here k is in the reciprocal axes of the conventional cell.", "Spin–orbit coupling takes its largest spin moment from 2.28 to 0.21 μB."]}, "run_times": {"relaxation_and_ground_state": ["r²SCAN single point, 10 runs (12 atoms): from 7 s (5×5×5 k-mesh, light settings) to 2.2 min (100 k-points, spin-polarised) on 4 vCPUs (Intel Xeon), summing to 5.9 min.", "r²SCAN single point, 15 runs (spin-polarised): from 11 s (24 atoms, 60 k-points, light settings) to 1.9 min (48 atoms, 48 k-points, light settings) on 16 vCPUs (Intel Xeon), summing to 8.1 min.", "r²SCAN relaxation, 2 runs (12 atoms, 192 k-points, 9 steps): 33 s and 2.7 min (spin-polarised) on 16 vCPUs (Intel Xeon).", "r²SCAN single point with band energies, 2 runs (12 atoms, 320 k-points, spin-polarised): 24 s (bands at 21 k-points) and 40 s (bands at 307 k-points) on 16 vCPUs.", "r²SCAN single point with band energies (12 atoms, 5×5×5 k-mesh, bands at 17 k-points, spin-polarised): 35 s on 4 vCPUs (Intel Xeon).", "r²SCAN+SOC single point with band energies, 4 runs (12 atoms, 5×5×5 k-mesh): from 2.4 min (bands at 17 k-points) to 3.1 min (with a search for the band edges over many further k-points) on 16 vCPUs, summing to 11 min.", "Together these used 6.7 vCPU-hours."]}}